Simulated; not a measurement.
{"formula": "GeO2", "space_group": "P4_12_12", "property": "dielectric response", "method": {"name": "r²SCAN perturbation theory, at 0 K", "program": "dft", "known_error": "In our tests against measurements, in r²SCAN, electronic permittivities of main-group and closed-shell compounds were typically 4% too high (65 crystals), and static ones under 20 were 4% off (85, mostly measured at room temperature)."}, "notes": ["The indices and the reflectance, at normal incidence, hold well below the gap and above the vibrations, and the polarisability is by Clausius and Mossotti's relation. A single permittivity is a mean over directions, and the single index and the reflectance follow from the mean electronic permittivity. The principal indices are listed lowest first, and the birefringence is their spread.", "Tensors have x along a and y in the plane of a and b, and a Born tensor is that of the atom at its site's listed position, with a row for each direction of the field.", "The listed frequencies are harmonic, at Γ and transverse, with each degenerate set given once. Stability away from Γ wasn't calculated.", "The static permittivity is for a cell that keeps its shape, so it leaves out any part from a piezoelectric strain.", "The remaining notes are on the crystal's structure and ground state.", "The gap in r²SCAN is typically 20 to 30% too narrow, by our tests."], "values": {"static_permittivity": 5.34, "electronic_permittivity": 2.78, "ionic_permittivity": 2.56, "refractive_index": 1.67, "principal_refractive_indices": [1.664, 1.669, 1.669], "birefringence": 0.005, "reflectance_below_the_gap": 0.063, "electronic_polarisability_Å3_per_formula_unit": 3.92, "static_permittivity_tensor": [[5.69, 0, 0], [0, 5.69, 0], [0, 0, 4.65]], "electronic_permittivity_tensor": [[2.79, 0, 0], [0, 2.79, 0], [0, 0, 2.77]], "born_charges_e": [{"site": "Ge", "mean": 3.37, "tensor": [[3.41, 0.04, -0.37], [0.04, 3.41, 0.37], [0.57, -0.57, 3.3]]}, {"site": "O", "mean": -1.69, "tensor": [[-2.32, 0.32, 0.74], [0.21, -1.09, -0.09], [0.7, -0.3, -1.65]]}], "infrared_active_frequencies_cm-1": [144, 199, 203, 268, 313, 329, 476, 562, 587, 846, 862, 947], "permittivity_that_each_adds": [0.17, 0.19, 0.05, 0.82, 0.2, 0.03, 0.26, 0.22, 0.0, 0.43, 0.18, 0.01], "other_optical_frequencies_cm-1": [72, 106, 143, 209, 249, 255, 322, 435, 545, 556, 842, 850, 941], "highest_polar_longitudinal_frequency_cm-1": 963}, "measured": ["Measured on GeO2 (P42/mnm): electronic permittivity 4.1 (in the basal plane).", "Measured on GeO2 (P42/mnm): electronic permittivity 4.4 (along c).", "Measured on GeO2 (rutile, P42/mnm): highest zone-centre phonon 870 cm⁻¹ (B2g Raman).", "Measured on GeO2 (rutile-type, P42/mnm): highest zone-centre phonon 873 cm⁻¹ (300 K, micro-Raman spectroscopy).", "Measured on GeO2 (phase not stated): refractive index 1.708 (at 589 nm, cation coordination 4, mean if anisotropic).", "Measured on GeO2 (amorphous): refractive index 1.6 (glass).", "Measured on GeO2 (quartz, P3121): refractive index 1.735.", "Measured on GeO2 (hexagonal, P3121): size of the birefringence 0.04.", "Measured on GeO2 (P42/mnm): static permittivity 14.5 (single crystal, in the basal plane, infrared reflectance).", "Measured on GeO2 (phase not stated): static permittivity 7.44 (in the basal plane, 298 K, infrared)."], "structure": {"cell": {"a": 4.98, "c": 7.11}, "sites": [["Ge", "4a", 0.1742, 0.1742, 0], ["O", "8b", 0.1671, 0.7742, 0.4573]], "relaxed_in": "r²SCAN", "starting_structure": "a calculated one from the Materials Project"}, "ground_state": {"method": "r²SCAN", "program": "dft", "energy_above_hull_meV_per_atom": 72, "magnetic_order": "none"}, "notes_on_the_results": {"notes": ["Of the 2.56 that the ions add to the mean permittivity, 0.82 comes from the vibration at 268 cm⁻¹ (kinetic energy 66% O and 34% Ge), 0.43 from that at 846 cm⁻¹ (90% O and 10% Ge) and 0.26 from that at 476 cm⁻¹ (73% O and 27% Ge). The lowest vibration that adds 0.1 or more is at 144 cm⁻¹ (54% O and 46% Ge), and adds 0.17. The polar vibrations' mean frequency, weighted by what each adds and taken over inverse squares, is 288 cm⁻¹.", "The lowest optical vibration's kinetic energy is 59% O and 41% Ge, and the highest one's 91% O.", "The remaining notes are on the crystal's structure and ground state.", "The crystal lies 72 meV per atom above another structure of this formula, one from the Materials Project in space group P4_2/mnm."]}, "run_times": {"this_property": ["r²SCAN DFPT Γ-point phonons, permittivity and Born charges with their ground state (12 atoms, 64 k-points, further k-points of its own for the field's response): 24 s on 16 vCPUs (AMD EPYC)."]}}